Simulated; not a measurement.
{"formula": "Ba3Ag2Zn4", "space_group": "C2/m", "property": "optical response and colour of a metal", "method": {"name": "r²SCAN", "program": "dft", "known_error": "In our tests on 21 metals, its reflectance near 633 nm missed the measured one by 4 percentage points in the median, but by 19 to 28 in copper, TiN and AuAl₂, and in an earlier test by 38 in VN."}, "notes": ["The spectrum is that of independent particles, without local fields or spin–orbit coupling. The free electrons' damping isn't calculated, but taken as 0.1 eV. The transitions between bands are smeared by 0.1 eV, and their lifetimes, which would smooth peaks and dips, are left out.", "A reflectance is a flat surface's at normal incidence, and the colour is that of its mirror reflection in daylight. They and ε are means over polarisations. The film is free-standing and has that mean ε, and the sunlight is AM1.5G. The sphere is far smaller than the wavelength, and a value for a range is a mean over photon energy.", "r²SCAN puts the filled d bands of Ag too high, so any transitions from them begin too low, in a true metal by some tenths of an eV.", "The lowest plasmon is taken as the first energy at which ε₁ rises through zero with an ε₂ under 2, or under 5 if that zero is sharp. The strongest peak of energy loss can lie far higher."], "structure": {"cell": {"a": 12.188, "b": 4.69, "c": 9.243, "beta": 101.76}, "sites": [["Ba", "2a", 0, 0, 0], ["Ba", "4i", 0.3311, 0, 0.333], ["Ag", "4i", 0.3891, 0, 0.7234], ["Zn", "4i", 0.052, 0, 0.3895], ["Zn", "4i", 0.2739, 0, 0.9486]], "relaxed_in": "r²SCAN", "starting_structure": "a calculated one from the Alexandria database"}, "values": {"unscreened_plasma_energy_of_free_electrons_eV": 3.92, "least_unscreened_plasma_energy_over_polarisations_eV": 3.46, "polarisation_of_plasmon_and_onset": "in the direction in which the crystal conducts best", "lowest_plasmon_eV": 7.57, "interband_onset_eV": null, "reflectance_percent": {"450 nm": 59, "550 nm": 67, "633 nm": 70, "650 nm": 70}, "permittivity_at_633_nm": {"ε1": -11, "ε2": 9.4}, "interband_ε2": {"0.5 eV": 70, "0.75 eV": 45, "1 eV": 38, "1.25 eV": 25, "1.5 eV": 14, "2 eV": 8.6, "3 eV": 3.6, "5 eV": 3.6}, "plasmonic_quality_−ε1/ε2_at_633_nm": 1.2, "colour_CIELAB": {"L*": 85, "a*": 0, "b*": 7, "C*": 7}, "sunlight_absorbed_by_an_opaque_piece_percent": 31, "daylight_through_a_10_nm_film_percent": 46, "width_of_hyperbolic_range_eV": 0.0, "absorption_of_a_small_sphere_in_water_um2_per_um3": {"400 to 700 nm": 39, "700 to 1350 nm": 5.6}, "mean_interband_ε2_from_800_to_2500_nm": 36}, "ground_state": {"method": "r²SCAN", "program": "dft", "energy_above_hull_meV_per_atom": 27, "magnetic_order": "none"}, "notes_on_the_results": {"notes": ["The free electrons' plasma energy is 3.92 eV (4.2 along b, 4.1 at 32° from c and 3.5 at 44° from a). The plasmon is given for light polarised in the direction in which the crystal conducts best. With the transitions between bands, the lowest plasmon lies at 7.57 eV, where that polarisation's ε₁ rises through zero and ε₂, with the free electrons' part, is 1.3.", "Up to 8 eV, the mean ε₂ of the transitions between bands has a local peak of 4.5 at 4.6 eV. For light polarised in the direction in which the crystal conducts best, the ε₂ of the transitions between bands is already over 1 at 0.3 eV, the lowest energy that is looked at, so no onset is given. A clear window, in which it stays under 1 just above the plasmon, is looked for only where the plasmon lies under 5 eV.", "At 633 nm, by axis, ε is −16 + 10i at 30° from c, −13 + 10i along b and −5.4 + 7.5i at 41° from a. Depending on the polarisation, the reflectance runs from 57 to 77%, a contrast of 20 points.", "Between 0.5 and 5 eV, a small sphere of it in water absorbs with its most prominent peak at 3.18 eV, where its cross-section for each volume is 92 μm² per μm³ and ε is −3.1 + 2.6i for the polarisation that absorbs most. The sphere's plasmon needs ε₁ near −3.5 and a small ε₂.", "From 3.72 eV to 4.67 eV, ε₁ is negative for one polarisation and positive for another, and that is the widest of several such stretches. But to count as hyperbolic it has to be larger in size than ε₂ in both, and no such range is 0.05 eV wide. Within that stretch it comes nearest at 4.04 eV, where ε is −1.1 + 3.4i along b and 1.1 + 3.2i at 43° from a."]}, "run_times": {"this_property": ["r²SCAN single point with independent-particle optics (9 atoms, 240 k-points, 146 bands, k·p interpolation between the k-points): 2.6 min on 4 vCPUs (AMD EPYC)."]}}